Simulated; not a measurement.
{"material": "amorphous Zn₁₉Te₈₁ oxide", "nominal_atomic_percent": {"O": 64.41, "Te": 28.83, "Zn": 6.76}, "how_its_cells_were_made": "The learned potential PET-MAD-S 1.6 cooled 6 melts of about 101 atoms (starting temperature 2500 to 3000 K) at 55 to 67 K/ps, with its pressure corrected to DFT's, to 45% of their starting temperature, and then to 300 K in a few ps. VASP, in r²SCAN+rVV10 without spin, then relaxed each glass's atoms and volume at 0 K. Springs kept the hot anions from pairing. So fast a quench leaves more disorder than a real glass has, and the composition may really crystallise or unmix.", "cell": "Number 6 of 6. One cell's values scatter about the glass's.", "atoms_in_the_cell": {"O": 65, "Te": 29, "Zn": 7}, "structure": {"method": "A learned potential's quench, last relaxed in r²SCAN+rVV10 by our DFT code.", "cubic_cell_side_angstrom": 11.642, "positions_angstrom": {"O": [[11.29, 5.21, 3.44], [6.21, 0.35, 8.59], [1.11, 7.19, 11.08], [3.87, 2.12, 8.07], [8.11, 7.77, 7.57], [2.37, 8.72, 5.4], [7.15, 10.07, 11.6], [0.92, 9.54, 1.14], [8.16, 10.75, 7.11], [10.45, 11.62, 2.17], [3.51, 9.7, 2.95], [5.32, 3.06, 3.49], [5.13, 9.3, 4.96], [10.97, 4.28, 8.34], [5.72, 1.58, 5.68], [3.21, 2.03, 1.41], [1.53, 11.28, 3.48], [8.95, 2.36, 8.33], [10.65, 10.73, 9.02], [3.42, 10.8, 7.63], [10.72, 8.38, 7.64], [7.42, 3.28, 10.24], [3.16, 0.03, 10.69], [9.6, 2.26, 1.03], [3.55, 9.26, 11.55], [7.68, 4.34, 1.14], [9.92, 7.69, 4.8], [5.44, 6.05, 3.19], [1.24, 0.71, 8.78], [5.8, 6.53, 7.63], [2.95, 5.53, 10.32], [8.28, 1.76, 3.21], [8.21, 5.05, 8.22], [2.97, 5.08, 3.84], [0.91, 6.69, 8.64], [6.85, 1.65, 0.91], [4.31, 0.5, 3.47], [10.16, 7.28, 1.9], [7.09, 11.01, 3.83], [8.35, 8.88, 2.6], [1.23, 2.36, 3.84], [10.01, 9.51, 0.25], [4.74, 7.14, 9.79], [7.16, 8.01, 4.54], [1.7, 2.81, 10.8], [10.34, 3.17, 5.91], [6.14, 9.27, 8.57], [10.39, 0.6, 6.72], [7.51, 5.43, 5.06], [5.04, 4.37, 5.97], [1.63, 0.65, 6.04], [10.46, 4.7, 0.94], [9.93, 6.54, 9.43], [0.32, 0.16, 11.32], [1.87, 4.16, 8.47], [11.39, 9.88, 5.35], [1.72, 4.34, 1.45], [5.21, 1.99, 10.38], [3.25, 6.88, 1.56], [0.97, 4.81, 6.01], [5.15, 4.38, 9.25], [5.0, 11.29, 1.05], [1.56, 9.38, 9.38], [0.76, 7.92, 3.36], [9.14, 0.27, 10.83]], "Te": [[3.29, 0.04, 1.98], [1.61, 10.88, 7.57], [6.45, 9.36, 3.3], [11.63, 6.06, 1.82], [8.68, 10.07, 10.6], [9.15, 3.99, 9.42], [6.23, 3.17, 0.07], [5.64, 2.4, 8.53], [4.38, 2.78, 5.08], [8.72, 7.17, 3.48], [9.68, 6.66, 7.55], [9.1, 1.89, 6.44], [9.16, 3.8, 2.13], [11.02, 0.73, 9.84], [1.41, 2.56, 1.0], [0.55, 3.43, 7.13], [0.41, 8.12, 5.21], [3.94, 5.22, 2.27], [3.46, 10.2, 4.83], [4.73, 10.62, 10.91], [6.74, 7.49, 8.95], [0.08, 8.16, 9.67], [5.82, 6.08, 5.17], [0.46, 0.77, 4.51], [1.09, 5.19, 9.93], [6.33, 10.72, 7.21], [4.08, 5.75, 8.59], [10.85, 9.71, 1.98], [8.59, 0.69, 1.65]], "Zn": [[1.66, 10.38, 11.12], [2.26, 8.43, 2.23], [1.2, 4.29, 4.15], [3.19, 7.37, 11.22], [6.35, 1.24, 3.73], [2.84, 1.69, 9.66], [10.09, 10.23, 7.01]]}}, "density": {"method": "The volume that VASP's r²SCAN+rVV10 gave after the learned potential's quench.", "known_error": "It was 4% from the measured density (root mean square) in 45 oxide glasses and dense films.", "g_per_cm3": 5.47}, "thermal_conductivity": {"method": "Calculated by the harmonic theory of Allen and Feldman, in r²SCAN+rVV10 without spin, by our plane-wave PAW DFT code. That relaxed the cell's atoms again at its volume, to 0.003 eV/Å, and found its force constants by perturbation theory, at 500 eV and Γ. They were interpolated to 4×4×4 wavevectors, with the long-ranged forces of the Born charges. A mode's diffusivity sums its couplings to the others by the heat flux, and we gave that sum's delta function a Gaussian's standard deviation of 0.87 meV, which is four spacings of the lower half of the modes. The modes have Bose–Einstein statistics, and the structure is frozen at every temperature. Anharmonicity, the long free paths of sound waves, any electrons' heat and a film's interfaces are left out.", "known_error": "It usually reads low, and it failed its check on films. For about 55 bulk oxide glasses at room temperature, it gave a median 0.8 of the measured value, and 0.65 to 1.1 for eight in ten. About a quarter of those were measured as diffusivities, which we multiplied by our own heat capacities. For 19 oxide and nitride films the median was 0.8 too, but that range was 0.5 to 1.6, and it predicted the changes between one laboratory's films no better than assuming none. In–Zn and In–Ga–Zn oxides read 0.45 to 0.75, and no oxide of Hf or Zr could be checked. Other temperatures are nearly unchecked, and the cold values can be much lower still, as Si₃N₄'s was at 100 K.", "at_300_k_w_per_m_k": 0.504, "along_x_y_and_z_at_300_k_w_per_m_k": [0.512, 0.561, 0.439], "by_temperature_w_per_m_k": {"100 K": 0.299, "150 K": 0.379, "200 K": 0.435, "250 K": 0.475, "300 K": 0.504, "400 K": 0.541, "500 K": 0.562, "600 K": 0.574}}, "dielectric_response": {"method": "Perturbation theory in r²SCAN+rVV10 by our DFT code, on a shifted 2×2×2 mesh, with the ions' part from the harmonic modes at Γ. One soft mode can dominate that part in a cell.", "known_error": "These weren't themselves checked against measurements. In 356 oxide cells both constants were a median 2% above those of a method in VASP, whose static constant erred by about 25% against measured oxides. That one was 1.6 to 1.8 times too high for five of nine films with much La or Zr, and only 0.4 to 0.6 of the four highest measured constants, those of Nb₂O₅, SrTa₂O₆, LaLuO₃ and a bismuth borate.", "electronic_dielectric_constant": 4.35, "static_dielectric_constant": 19.6, "mean_born_charges_e": {"O": -2.1, "Te": 4.11, "Zn": 2.48}}, "run_times": ["r²SCAN+rVV10 relaxation, perturbation theory with a field and Allen–Feldman sums in our DFT code (101 atoms): 810 s on 16 vCPUs (AMD EPYC)."]}